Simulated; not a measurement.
{"formula": "Y3AgAu2Zn2In", "space_group": "Amm2", "property": "plasma frequency and Fermi velocity", "method": {"name": "r²SCAN", "program": "The DFT code and BoltzTraP2 26.3.1", "known_error": "In our tests on 28 metals, its plasma frequencies missed the measured ones by 13% in the median and were mostly too high, most of all in the magnets Fe and FeSn, at 1.7 and 2.6 times the measured."}, "notes": ["BoltzTraP2 interpolated the bands from 472 irreducible k-points. The sums over the Fermi surface are at 300 K, without spin–orbit coupling. The plasma frequency is Drude's, unscreened. All electrons are taken to have one mean free path λ, which isn't calculated. Correlations that make electrons heavier are left out."], "values": {"plasma_frequency_eV": 3.88, "rms_fermi_velocity_1e5_m_per_s": 4.25, "resistivity_times_mean_free_path_1e-16_ohm_m2": 16.5, "lowest_plasma_frequency_eV": 2.68, "highest_plasma_frequency_eV": 5.4, "resistivity_times_mean_free_path_along_best_axis_1e-16_ohm_m2": 8.6, "resistivity_times_mean_free_path_along_worst_axis_1e-16_ohm_m2": 34.5}, "structure": {"cell": {"a": 3.846, "b": 13.106, "c": 7.634}, "sites": [["Y", "2a", 0, 0, 0], ["Y", "4d", 0, 0.2085, 0.393], ["Ag", "2a", 0, 0, 0.6137], ["Au", "4e", 0.5, 0.1683, 0.0951], ["Zn", "4e", 0.5, 0.1312, 0.726], ["In", "2b", 0.5, 0, 0.3466]], "relaxed_in": "r²SCAN", "starting_structure": "a calculated one from the Open Quantum Materials Database"}, "ground_state": {"method": "r²SCAN", "program": "dft", "energy_above_hull_meV_per_atom": 7, "magnetic_order": "none"}, "notes_on_the_results": {"notes": ["The plasma frequency is 5.40 eV along a, 2.98 along c and 2.68 along b, with a root mean square of 3.88. On their own k-mesh, these sums have 0.68 states per eV and atom at the Fermi level.", "The resistivity times λ is 8.60 × 10⁻¹⁶ Ω m² along a, 27.1 along c and 34.5 along b, with a harmonic mean of 16.5."]}, "run_times": {"this_property": ["r²SCAN single point with band energies (9 atoms, 210 k-points, bands at 81 k-points): 30 s on 4 vCPUs (AMD EPYC).", "r²SCAN single point with band energies, 4 runs (9 atoms, 210 k-points): from 20 s (bands at 195 k-points) to 36 s (bands at 320 k-points) on 16 vCPUs (AMD EPYC), summing to 2.0 min.", "BoltzTraP2, band interpolation and Boltzmann transport, 3 runs (9 atoms, 6 bands): from 8 s (81 irreducible k-points) to 9 s (472 irreducible k-points) on 4 vCPUs (Intel Xeon), summing to 26 s.", "Together these used 36 vCPU-minutes."]}}